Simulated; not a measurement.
{"formula": "EuTaO4", "space_group": "P2/c", "property": "magnetic ground state among collinear orders", "method": {"name": "r²SCAN", "program": "dft", "known_error": "On compounds whose moments are Eu's in our tests, it told rightly whether a magnet has a net moment or is an antiferromagnet in 40 of 65, gave a net moment to 25 of the 51 antiferromagnets, and gave moments to all 6 that have no magnetic order. Its competing phases and elements may have used one too. Put on one zero, their energies agreed within 0.13 meV per atom in nine of ten, but about one magnetic run in fifty ended in another state."}, "notes": ["The moments are spins alone, and a site's is that within a sphere whose radius is about 0.4 of its atom's shortest bond.", "The values with spin–orbit coupling rest on a further run, with no atom moved and the spins started along c. All the others leave it out.", "r²SCAN puts Eu's filled 4f levels too high, which narrows the gap of a compound of divalent Eu or closes it, and its volume can be 5% too small. It also binds trivalent Eu too weakly, by about 0.6 eV for each Eu atom beyond its usual error, in our test against measurement.", "Beside the open 4f shell of trivalent Ce, Eu or Yb, the gap in r²SCAN usually opens at the 4f levels, and was 4 to 8 times too narrow in our tests on five oxides.", "With spin–orbit coupling a gap in r²SCAN is usually too narrow, so it needn't be nearer the real one than the gap without."], "caution": "Some of these results are doubtful; see the notes after them.", "values": {"magnetic_order": "antiferromagnetic", "kind_of_order_is_decided_in_this_method": false, "net_moment_μB_per_formula_unit": 0.0, "site_moments_μB": {"Eu": [5.94, -5.94]}, "with_spin_orbit": {"sizes_of_spin_moments_μB": {"Eu": 5.89}}, "without_it_on_the_same_k_points": {"sizes_of_spin_moments_μB": {"Eu": 5.94}}, "list_of_orders": [{"order": "the ground state's order (spins opposed in all of the Eu–Eu pairs at 3.73 Å, all at 3.96 Å and none at 5.19 Å)", "energy_meV_per_magnetic_atom": -0.3}, {"order": "spins opposed in all of the Eu–Eu pairs at 3.73 Å, all at 3.96 Å and all at 5.19 Å", "energy_meV_per_magnetic_atom": -0.2}, {"order": "spins opposed in all of the Eu–Eu pairs at 3.73 Å, none at 3.96 Å and none at 5.19 Å", "energy_meV_per_magnetic_atom": -0.1}, {"order": "spins opposed in none of the Eu–Eu pairs at 3.73 Å, all at 3.96 Å and none at 5.19 Å", "energy_meV_per_magnetic_atom": -0.1}, {"order": "parallel spins", "energy_meV_per_magnetic_atom": 0}]}, "structure": {"cell": {"a": 5.193, "b": 5.51, "c": 5.362, "beta": 96.54}, "sites": [["Eu", "2e", 0, 0.2358, 0.25], ["Ta", "2f", 0.5, 0.6925, 0.25], ["O", "4g", 0.2563, 0.0855, 0.6035], ["O", "4g", 0.2722, 0.4391, 0.9913]], "relaxed_in": "r²SCAN", "starting_structure": "a calculated one from the Materials Project"}, "ground_state": {"method": "r²SCAN", "program": "dft", "energy_above_hull_meV_per_atom": 0}, "notes_on_the_results": {"notes": ["By their coarse meshes of k-points, the list's energies can be several meV off.", "The lowest orders that were compared lie within 1 meV per magnetic atom of each other, so in this method the crystal would order only below about 10 K, if at all, unless other pairs of spins couple more strongly.", "Its Eu has a moment of about 6 μB, which marks it as trivalent, or nearly so. The real trivalent ion has no moment in its ground state, since its orbital moment, which is left out here, cancels its spin. r²SCAN also puts its one empty majority-spin 4f level at or just above the Fermi level, which closes any real gap or makes it far too narrow.", "The magnetic order is undecided, since the lowest states are too close to rank with confidence. One of them has a net moment of 6.0 μB per formula unit, and the values are for another. Spins are opposed in all of the Eu–Eu pairs at 3.73 Å and in all at 3.96 Å. The spins form alternating (001) layers, 2.7 Å apart.", "This is the lowest state found from 12 collinear starts. The list's distances and energies, per Eu, are from rougher runs with fewer k-points, on the structure relaxed from parallel spins. With the full k-points, and relaxed only where that promised a gain, this state lies 0.3 meV per Eu below parallel spins. Relaxing this order promised next to no gain, so its structure is the one to which the parallel start relaxed. The gap depends on the order: in r²SCAN and on the same k-points, another state, with a net moment of 6.0 μB per formula unit, has a gap that is 0.19 eV narrower. The list leaves out further states, from 0.0 up."]}}